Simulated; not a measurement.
{"formula": "Gd(SH)S", "space_group": "P2_1/m", "property": "Bader charges", "method": {"name": "r²SCAN, with Bader's analysis of the density", "program": "our DFT code", "known_error": "In our tests on over 100 crystals, our DFT code's and VASP's mean charges of an element differed by 0.01 e in the median, and by about 0.3 e at most, in perchlorates, where our DFT code's match a calculation with all the electrons."}, "notes": ["Sites are numbered by element in the order of the structure's list, and are given only where an element's atoms differ by 0.05 e or more.", "A Bader charge is not an oxidation state: in a salt it's usually smaller, and in an alloy it also counts how the atoms share the space.", "Our own script averages the atoms' charges, and gives any maximum of the density on a bond between two like atoms of a non-metal or metalloid to those atoms.", "The remaining notes are on the crystal's structure and ground state.", "The gap in r²SCAN is typically 20 to 30% too narrow, by our tests.", "r²SCAN can choose the wrong magnetic order, or give one to a crystal that really has none."], "structure": {"cell": {"a": 5.419, "b": 4.239, "c": 7.278, "beta": 109.23}, "sites": [["Gd", "2e", 0.1698, 0.25, 0.3178], ["H", "2e", 0.506, 0.25, 0.9236], ["S", "2e", 0.7218, 0.25, 0.4265], ["S", "2e", 0.7597, 0.25, 0.9392]], "relaxed_in": "r²SCAN", "starting_structure": "a calculated one, made by putting other elements into a structure from the Materials Project or the Crystallography Open Database and relaxing it with the learned potential PET-OMat"}, "values": {"mean_charges_e": {"Gd": 1.96, "H": 0.0, "S": -0.98}, "charges_of_unlike_sites_e": {"S1": -1.28, "S2": -0.68}, "mean_basin_volumes_Å3": {"Gd": 16.9, "H": 6.0, "S": 28.0}}, "ground_state": {"method": "r²SCAN", "program": "our DFT code", "energy_above_hull_meV_per_atom": 0, "magnetic_order": "antiferromagnetic"}, "run_times": {"this_property": ["Our DFT code, r²SCAN single point with Bader charges (16 atoms, 120 k-points, spin-polarised): 39 s on 16 vCPUs (Intel Xeon)."]}}